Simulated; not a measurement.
{"formula": "Cu5Zn4Te3O18", "space_group": "C2/c", "property": "magnetic ground state among collinear orders", "method": {"name": "r²SCAN+U (U = 3 eV on Cu)", "program": "dft", "known_error": "It can choose the wrong order, or give one to a crystal that really has none, and on three antiferromagnets of divalent Cu in our tests, r²SCAN with a U made the strongest coupling 1.3 to 1.9 times the measured one. Its competing phases and elements may have used one too. Put on one zero, their energies agreed within 0.13 meV per atom in nine of ten, but about one magnetic run in fifty ended in another state."}, "notes": ["The moments are spins alone, and a site's is that within a sphere whose radius is about 0.4 of its atom's shortest bond.", "A label such as Cu1 counts that element's sites, in the structure's order.", "The values with spin–orbit coupling rest on a further run, with no atom moved and the spins started along c. All the others leave it out.", "In our tests on ten oxides and oxychlorides of divalent Cu, the gap in r²SCAN with a U missed measured ones by 0.4 eV on average, and was from 1.0 too narrow to 0.4 too wide."], "caution": "Some of these results are doubtful; see the notes after them.", "values": {"magnetic_order": "antiferromagnetic", "kind_of_order_is_decided_in_this_method": false, "net_moment_μB_per_formula_unit": 0.0, "site_moments_μB": {"Cu1": [0.74, -0.74], "Cu2": [0.71, -0.71], "Cu3": [0.71, -0.71], "O1": [0.07, -0.07], "O2": [0.05, -0.05], "O3": [0.08, -0.08], "O5": [0.04, -0.04], "O6": [0.07, -0.07], "O7": [0.12, -0.12]}, "with_spin_orbit": {"sizes_of_spin_moments_μB": {"Cu": 0.71}}, "without_it_on_the_same_k_points": {"sizes_of_spin_moments_μB": {"Cu": 0.71}}, "list_of_orders": [{"order": "the ground state's order (spins opposed in all of the Cu3–Cu3 pairs at 3.03 Å, all of the Cu1–Cu3 pairs at 3.56 Å and none of the Cu1–Cu2 pairs at 3.68 Å)", "energy_meV_per_magnetic_atom": -2.7}, {"order": "spins opposed in none of the Cu3–Cu3 pairs at 3.03 Å, all of the Cu1–Cu3 pairs at 3.56 Å and none of the Cu1–Cu2 pairs at 3.68 Å", "energy_meV_per_magnetic_atom": -2.7}, {"order": "spins opposed in all of the Cu3–Cu3 pairs at 3.03 Å, none of the Cu1–Cu3 pairs at 3.56 Å and all of the Cu1–Cu2 pairs at 3.68 Å", "energy_meV_per_magnetic_atom": -2.6}, {"order": "parallel spins", "energy_meV_per_magnetic_atom": 0}]}, "structure": {"cell": {"a": 14.863, "b": 8.807, "c": 10.333, "beta": 96.13}, "sites": [["Cu", "4e", 0, 0.1687, 0.25], ["Cu", "8f", 0.1505, 0.1645, 0.7646], ["Cu", "8f", 0.1641, 0.3051, 0.0511], ["Zn", "8f", 0.0194, 0.3432, 0.5367], ["Zn", "8f", 0.2016, 0.1379, 0.4195], ["Te", "4a", 0, 0, 0], ["Te", "8f", 0.1584, 0.492, 0.2995], ["O", "8f", 0.071, 0.1545, 0.4202], ["O", "8f", 0.0704, 0.1711, 0.9477], ["O", "8f", 0.0754, 0.0093, 0.6611], ["O", "8f", 0.0754, 0.4961, 0.4287], ["O", "8f", 0.0983, 0.3321, 0.1994], ["O", "8f", 0.0988, 0.3496, 0.6953], ["O", "8f", 0.2183, 0.3318, 0.8864], ["O", "8f", 0.237, 0.3515, 0.4001], ["O", "8f", 0.2492, 0.4733, 0.1698]], "relaxed_in": "r²SCAN+U (U = 3 eV on Cu)", "starting_structure": "a calculated one from the Materials Project"}, "ground_state": {"method": "r²SCAN+U", "program": "dft", "energy_above_hull_meV_per_atom": 27}, "notes_on_the_results": {"notes": ["By their coarse meshes of k-points, the list's energies can be several meV off.", "The magnetic order is undecided, since the lowest states are too close to rank with confidence. One of them has a net moment of 1.0 μB per formula unit, and the values are for another. Spins are opposed in all of the Cu3–Cu3 pairs at 3.03 Å and in half of the Cu2–Cu3 pairs at 3.19 Å. The spins form alternating (001) layers, 1.1 to 2.0 Å apart.", "This is the lowest state found from 78 collinear starts. The list's distances and energies, per Cu, are from rougher runs with fewer k-points, on the structure relaxed from parallel spins. With the full k-points, and relaxed only where that promised a gain, this state lies 2.7 meV per Cu below parallel spins. Relaxing this order promised next to no gain, so its structure is the one to which the parallel start relaxed. The list leaves out further states, from −2.5 up.", "The electrons with a U may settle in several states, and this is the lowest that a search found in this cell."]}}